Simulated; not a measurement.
{"formula": "Al2BiAs", "space_group": "I-42d", "property": "Bader charges", "method": {"name": "r²SCAN+rVV10, with Bader's analysis of the density", "program": "our DFT code", "known_error": "In our tests on over 100 crystals, our DFT code's and VASP's mean charges of an element differed by 0.01 e in the median, and by about 0.3 e at most, in perchlorates, where our DFT code's match a calculation with all the electrons."}, "notes": ["A Bader charge is not an oxidation state: in a salt it's usually smaller, and in an alloy it also counts how the atoms share the space.", "Our own script averages the atoms' charges, and gives any maximum of the density on a bond between two like atoms of a non-metal or metalloid to those atoms.", "The values leave out spin–orbit coupling.", "The remaining notes are on the crystal's structure and ground state.", "Without spin–orbit coupling, the gap in r²SCAN+rVV10 of a compound of Pb, Bi or Po can be far wider than the real one, as it is in PbTe and Bi₂Te₃.", "With spin–orbit coupling a gap in r²SCAN+rVV10 is usually too narrow, so it needn't be nearer the real one than the gap without."], "values": {"mean_charges_e": {"Al": 1.85, "Bi": -1.65, "As": -2.06}, "mean_basin_volumes_Å3": {"Al": 9.7, "Bi": 47.9, "As": 40.1}}, "structure": {"cell": {"a": 6.004, "c": 11.914}, "sites": [["Al", "8d", 0.2852, 0.25, 0.125], ["Bi", "4a", 0, 0, 0], ["As", "4b", 0, 0, 0.5]], "relaxed_in": "r²SCAN+rVV10", "starting_structure": "a calculated one from the Alexandria database"}, "ground_state": {"method": "r²SCAN+rVV10", "program": "our DFT code", "energy_above_hull_meV_per_atom": 44, "magnetic_order": "none"}, "run_times": {"this_property": ["Our DFT code, r²SCAN+rVV10 single point with Bader charges (8 atoms, 200 k-points): 20 s on 4 vCPUs (AMD EPYC)."]}}